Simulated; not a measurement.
{"formula": "Sr3Mg2Ag4", "space_group": "C2/m", "property": "orbital make-up of the electronic states", "method": {"name": "r²SCAN, with Löwdin's projections of the states", "program": "our DFT code", "known_error": "In our tests on 61 crystals, our DFT code and VASP agreed within 0.05 eV on a centre and 1 point on a share nine times in ten, but another choice of orbitals often changes a share by 10 to 60% of itself, and typically moves a centre by 0.1 eV, or by 0.3 for an early metal's d and 0.7 for a metal's p."}, "notes": ["Our DFT code projects the states on free atoms' orbitals, made orthogonal by Löwdin's method, and our own script averages over energy, so counts and shares are approximate.", "A shell's centre is the mean energy of the middle 80% of its filled states, over all its element's atoms, and its marks are the means around their 10% and 90% points. Its count includes its share of the bonds, so a formally empty shell has one too.", "Energies are from the Fermi level, and states are counted down to −12 eV. A shell may have gaps between its marks, so its centre is a mean and needn't be a level. Weight in a distant band can pull a mark far out, and the centre too.", "Densities of states are of both spins, and are converged to about 5%, except beside narrow peaks and in dips. Those at the Fermi level are averaged over about 0.1 eV, so beside a steep edge they take in its tail.", "The empty d shell of Sr is projected on for the shares, and not for the counts.", "The d shell of Sr is wide enough to take in part of the neighbours' states, so its weight at the Fermi level can be too high."], "caution": "Some of these results are doubtful; see the notes after them.", "structure": {"cell": {"a": 12.285, "b": 4.697, "c": 9.382, "beta": 112.35}, "sites": [["Sr", "2a", 0, 0, 0], ["Sr", "4i", 0.3724, 0, 0.2991], ["Mg", "4i", 0.3217, 0, 0.6505], ["Ag", "4i", 0.0842, 0, 0.424], ["Ag", "4i", 0.2759, 0, 0.9298]], "relaxed_in": "r²SCAN", "starting_structure": "a calculated one from the Alexandria database"}, "values": {"filled_shells": {"Ag 4d": {"electrons_per_atom": 9.9, "centre_eV": -5.09, "lower_mark_eV": -5.5, "upper_mark_eV": -4.6}}, "states_at_the_fermi_level_per_eV_per_atom": 0.51, "mean_states_per_eV_per_atom_in_ranges_from_the_fermi_level": {"−1.5 to 0 eV": 0.38, "−0.3 to 0 eV": 0.46, "0 to 0.3 eV": 0.6, "0 to 1.5 eV": 0.66}, "shares_at_the_fermi_level_percent": {"Sr 4d": 43, "Ag 4d": 2, "the rest": 55}, "states_at_the_fermi_level_per_eV_per_atom_of_its_element": {"Sr 4d": 0.66, "Ag 4d": 0.027}}, "ground_state": {"method": "r²SCAN", "program": "our DFT code", "energy_above_hull_meV_per_atom": 27, "magnetic_order": "none"}, "notes_on_the_results": {"notes": ["Within 1.5 eV of the Fermi level the density of states, per eV and atom and averaged over about 0.1 eV, is highest (0.81) at +0.75 eV. Within 1.5 eV of the Fermi level it is lowest (0.27) at the lower end of that range.", "The rest of the states lies in shells that aren't named, such as most elements' outer s, or in no orbital, as between the atoms. At the Fermi level it is so large that the named shells are a poor description. Most metals' empty p shells aren't projected on, so their neighbours' counts and shares take in part of that weight.", "The remaining notes are on the crystal's structure and ground state.", "Another structure of this formula, one from Alexandria in space group C2/m too but with its atoms arranged differently, lies 12 meV per atom below the crystal."]}, "run_times": {"this_property": ["Our DFT code, r²SCAN single point with density of states, 2 runs (9 atoms, 8×8×8 k-mesh, 15×15×15 k-mesh for the density of states): 86 s to 2.5 min each on 16 vCPUs (Intel Xeon).", "Of these, the runs added for the analysis of the shells (methods run: r²SCAN) used 23 vCPU-minutes.", "Of these, the runs added for the analysis of the Fermi level (methods run: r²SCAN) used 41 vCPU-minutes.", "A calculation may also rest on runs that weren't added for it."]}}